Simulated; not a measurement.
{"formula": "Ba3InGa3", "space_group": "C2/m", "property": "relaxed structure and formation energy", "method": {"name": "r²SCAN", "program": "dft", "known_error": "On alloys and other crystals with few anions or none in our tests, it missed measured formation enthalpies by 0.05 eV per atom and volumes by 1.5% on average. Its competing phases and elements may have used any of our builds. Put on one zero, their energies agreed within 0.13 meV per atom in nine of ten, but about one magnetic run in fifty ended in another state."}, "notes": ["A learned potential took the relaxation's first steps, and DFT finished it. No distortion of lower symmetry was looked for, except any that an order of spins or orbitals brings, so the crystal may be unstable against one.", "The hull is built from a list of measured and predicted phases of these elements, in the same method. Most of those were relaxed by a learned potential and then loosely by DFT, which in a few left the potential's cell as it was.", "The states at the Fermi level are averaged over about 0.1 eV.", "A label such as Ba1 counts that element's sites, in the structure's order.", "The formation energy is relative to bcc Ba, tetragonal In and α-Ga.", "Our list of phases has no other structure of this formula, so none was compared."], "caution": "Some of these results are doubtful; see the notes after them.", "structure": {"cell": {"a": 11.68, "b": 5.193, "c": 15.912, "beta": 108.83}, "sites": [["Ba", "4i", 0.0169, 0, 0.2658], ["Ba", "4i", 0.1909, 0, 0.5738], ["Ba", "4i", 0.3459, 0, 0.8832], ["In", "4i", 0.3429, 0, 0.104], ["Ga", "4i", 0.0969, 0, 0.9698], ["Ga", "4i", 0.3229, 0, 0.2785], ["Ga", "4i", 0.4955, 0, 0.5775]], "relaxed_in": "r²SCAN", "before_relaxation": {"source": "a calculated one from the Alexandria database", "space_group": "C2/m", "cell": {"a": 11.806, "b": 5.199, "c": 16.173, "beta": 109.54}, "sites": [["Ba", "4i", 0.0187, 0, 0.2679], ["Ba", "4i", 0.1889, 0, 0.5749], ["Ba", "4i", 0.3458, 0, 0.8825], ["In", "4i", 0.3445, 0, 0.1035], ["Ga", "4i", 0.0958, 0, 0.9682], ["Ga", "4i", 0.3229, 0, 0.2771], ["Ga", "4i", 0.4913, 0, 0.5773]]}}, "values": {"formation_energy_eV_per_atom": -0.499, "energy_above_hull_meV_per_atom": 54, "cohesive_energy_eV_per_atom": 2.93, "band_gap_eV": 0.0, "states_at_fermi_level_per_eV_per_atom": 0.58, "unenhanced_sommerfeld_coefficient_mJ_per_K2_per_mol_of_atoms": 1.36, "density_g_per_cm3": 5.35, "volume_Å3_per_atom": 32.63, "magnetic_order": "ferromagnetic", "kind_of_order_is_decided_in_this_method": false, "net_moment_μB_per_formula_unit": 0.39, "dimensions_of_bonding": 3, "is_polar": false, "nearest_neighbours_Å": {"Ga–Ga": 2.5, "In–Ga": 2.86, "Ba–Ga": 3.41}, "neighbours": {"Ba1": "6 Ga at 3.49 to 3.64 Å, 2 In at 3.76 Å and 6 Ba at 4.05 to 4.39 Å", "Ba2": "7 Ga (2 at 3.47, 3 at 3.54 and 2 at 3.73 Å) and 6 Ba at 4.03 to 4.39 Å", "Ba3": "7 Ga at 3.41 to 3.82 Å, 4 In (2 at 3.45, 1 at 3.52 and 1 at 3.57 Å) and 4 Ba (1 at 4.13, 2 at 4.17 and 1 at 4.26 Å)", "In": "4 Ga (1 at 2.86, 1 at 2.98 and 2 at 3.02 Å) and 6 Ba at 3.45 to 3.76 Å", "Ga1": "1 Ga at 2.73 Å, 3 In (1 at 2.98 and 2 at 3.02 Å) and 6 Ba at 3.41 to 3.82 Å", "Ga2": "1 Ga at 2.57 Å, 1 In at 2.86 Å (Ga–Ga–In 124°) and 7 Ba at 3.49 to 3.74 Å", "Ga3": "2 Ga at 2.50 and 2.57 Å (126° apart) and 7 Ba at 3.47 to 3.73 Å"}, "lowest_mixture_of_other_formulas": [{"formula": "Ba5Ga6", "space_group": "P6_3/mcm", "share_of_atoms": 0.393, "formation_energy_eV_per_atom": -0.515, "structure_is_from": "the Materials Project"}, {"formula": "BaGa2", "space_group": "P6/mmm", "share_of_atoms": 0.321, "formation_energy_eV_per_atom": -0.577, "structure_is_from": "the Materials Project"}, {"formula": "BaIn", "space_group": "Cmcm", "share_of_atoms": 0.286, "formation_energy_eV_per_atom": -0.579, "structure_is_from": "the Materials Project"}], "energy_above_that_mixture_meV_per_atom": 54}, "notes_on_the_results": {"notes": ["The magnetic order is undecided, since a rougher run with opposed spins, which are slight within the atomic spheres, ended near or below parallel spins and wasn't followed up. DFT often gives a metal weak moments that the real one lacks, so this one's may not be real."]}, "run_times": {"relaxation_and_ground_state": ["The learned potential PET-MAD, first guess at the structure, which DFT may not use (14 atoms): 10 s on 4 vCPUs (AMD EPYC).", "r²SCAN single point (14 atoms, 25 k-points, spin-polarised): 34 s on 4 vCPUs (AMD EPYC).", "r²SCAN single point, 11 runs: from 5 s (14 atoms, 100 k-points, light settings) to 56 s (14 atoms, 100 k-points, spin-polarised, light settings) on 16 vCPUs (AMD EPYC), summing to 4.8 min.", "r²SCAN relaxation (14 atoms, 120 k-points, spin-polarised, 7 steps): 70 s on 16 vCPUs (AMD EPYC).", "r²SCAN single point with band energies (14 atoms, 225 k-points, bands at 144 k-points, spin-polarised): 81 s on 16 vCPUs (AMD EPYC).", "Together these used 2.0 vCPU-hours."]}}